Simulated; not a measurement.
{"subject": "A step of wet etching: the Si–O bond of SiF₃–OSiF₃, attacked in water by HF with H₃O⁺, with 3 further water molecules", "context": "The cluster is a free molecule that stands for one site of SiO₂, with no lattice to hold it. The etchant is met in acidified HF. Clusters and etchants are crossed systematically, so this needn't be a workable etch, and one step's rate isn't a film's etch rate.", "cluster_smiles": "F[Si](F)(F)[O:2][Si:1](F)(F)F", "etchant_smiles": "[FH:3].[OH3+]", "numbered_atoms": "1 is the centre, 2 leaves it, and 3 or an atom like it attacks. Protons on N, O, S and halogens are free to move, so the names are of the starting forms.", "total_charge": 1, "method": {"search": "A learned potential (OrbMol-v2), with a correction for the solvent that we fitted to DFT, searched at random for the complexes, intermediates and saddles, with protons passing directly or by way of the other molecules. It kept only paths on which the named etchant breaks the named bond, though a water may bind the centre too, and which leave the cluster's other bonds whole. So an attack by another of the molecules, on another bond or on a capping group may be faster. Most of that search ran on a quicker network that we taught to copy the potential, which then refined the lowest. All structures are closed shells, so no path by way of radicals, or of the solid's own electrons and holes, was searched.", "structures_and_vibrations": "B3LYP-D4 in PySCF, in a C-PCM continuum of water with SMD's radii (but at least 2 Å for metals), then converged the lowest candidates, followed each saddle downhill to both its ends by relaxations in short steps, and gave the vibrations, by differences of its forces. Its basis is def2-SVP on H to F, and def2-TZVP on heavier atoms without the main groups' f functions, with diffuse functions on N, chalcogens and halogens. Every structure, vibration and energy here is from DFT or beyond. ", "energies": "Final energies are single points by PySCF, in the def2-TZVPD basis with density fitting, in SMD's continuum of water at 25 °C, with SMD18's radii for Br and I and at least 2 Å for each metal. Elements past Kr have def2's scalar-relativistic core potentials, and there is no other relativity, no spin–orbit coupling and no counterpoise correction. The second continuum is C-PCM, with 1.2 times the van der Waals radii (1.32 Å for H, and at least 2.4 Å for metals) and no surface tensions. The values in a vacuum are on the same structures. There most ions with two or more negative charges don't bind their last electrons, which only the basis holds in. CCSD(T) is a composite estimate of its basis limit in a vacuum, with ωB97M-V's solvation energy added: Hartree–Fock in quadruple zeta, MP2's correlation extrapolated from triple and quadruple zeta (both by PySCF), and Psi4's DLPNO-CCSD(T) less its local MP2 in triple zeta, with its normal cut-offs, but for a tight one on pairs and looser ones on triples. The bases are jun-cc-pV(n+d)Z for H, B to F and Al to Cl, cc-pwCVnZ for the d block, and aug-cc-pwCVnZ less its highest diffuse shell for the heavier p block, with core potentials from Cu on. The d block's outer cores and the heavier p block's d shells are correlated, and other cores are frozen. On 14 small reactions of ours, the local approximation was 0.014 eV (0.6% of their mean size) from canonical CCSD(T) on average, and at most 0.04 eV (3%), and bound every complex a little too weakly.", "charges_and_bond_orders": "Charges, Wiberg's bond orders (both in intrinsic atomic orbitals) and frontier levels are ωB97M-V's in SMD. Atoms are numbered by their lines in that point's own structure, and angles are in degrees.", "free_energies": "A free energy adds to each method's energy the zero-point and thermal terms of a rigid rotor and harmonic oscillator, with Grimme's free-rotor entropy for soft modes, at 1 mol/L. Each state is the lowest arrangement that was found for it, with no symmetry number or entropy of conformers, so values are for one bond. Changes of conformer and of hydrogen bonds, the moves of protons away from an intermediate's centre or within the reactants' and products' complexes, and a metal's uptake of water are all taken to be fast.", "barriers_and_rates": "The barrier is the largest rise in free energy along the path, from the separate reactants, their complex, or any intermediate that is reached before that rise's top. B3LYP-D4, with estimated thermal terms, judges which minima off the path are so reached. But where such a minimum seemed deep enough to raise the barrier, and its way in lay within about 30 kJ/mol of that top, ωB97M-V at 25 °C settles it for all methods. Every method's barrier is along the path that is lowest by ωB97M-V, which needn't be its own lowest. Rates are Eyring's, with no tunnelling or recrossing. The continuum is that of pure water at 25 °C at every temperature, which is a rough stand-in for a hot or concentrated bath, and its own entropy is counted in the energy. Bringing molecules together costs a gas's entropy here, so a barrier from the separate reactants probably grows too fast with temperature, by roughly 15 kJ/mol in 100 K, and these rates give no reliable activation energy."}, "known_errors": "These calculations missed their check against measurements, in every method. On 31 measured rates of molecules in water, ωB97M-V's barriers are 13 kJ/mol (17%) off on average, which is over a hundredfold in rate. It orders 49 of 53 clearly different pairs of molecules' rates rightly, but its differences are about as far off as the measured ones are large. Against 19 etch rates of Si, Ge and their compounds, each taken as one site's barrier, it's 27 kJ/mol (30%) off, and orders only 16 of 21 clear pairs rightly, so it doesn't predict selectivities. Its 22 activation energies are 30 kJ/mol (51%) too low on average. No molecule tested an oxidation, fluoride's attack on Si, or any bond of Si or Ge but Si–O, and nothing tested HfO₂, ZrO₂, a low-k film or any III–V compound but AlN. For Si–O bonds, ωB97M-V's barriers are 13 kJ/mol (19%) too high on average for four methylsiloxanes with H₃O⁺ and OH⁻, but 30 (30%) too low against six etch rates of silica. In our own tests, three new searches in place of the one, with an earlier and less thorough way of following them up, moved 102 barriers by 4 kJ/mol (6%) on average, 13 of them by over 10, and by at most 26. Converging and vibrating the structures again in a triple-zeta basis on every atom moved 21 smaller cases' barriers by 1.2 kJ/mol (1.4%) on average, and by at most 4. The forces leave out the grid's response. Adding it, on a finer grid, moved 34 structures' free energies by 0.3 kJ/mol on average (0.4% of a typical barrier), and by at most 3.", "separate_reactants": {"about": "The zero of every level is the cluster alone at 1 mol/L, and the etchant together with its waters at 1 mol/L, each in the continuum. That leaves out the coming together of HF and H₃O⁺ from a dilute bath, whose free energy is +21 kJ/mol by ωB97M-V at 1 mol/L, from three waters round each.", "cluster": {"centre": "Si6", "centre's_charge": 2.19, "centre's_neighbours": [{"atoms": "Si6–O5", "group": "O(Si), which leaves", "length_ang": 1.591, "bond_order": 0.72, "charge": -1.03, "hydrogen_bonds_accepted": 0}, {"atoms": "Si6–F7", "group": "F", "length_ang": 1.576, "bond_order": 0.68, "charge": -0.56, "hydrogen_bonds_accepted": 0, "angle_from_the_leaving_atom": 111}, {"atoms": "Si6–F8", "group": "F", "length_ang": 1.577, "bond_order": 0.68, "charge": -0.56, "hydrogen_bonds_accepted": 0, "angle_from_the_leaving_atom": 111}, {"atoms": "Si6–F9", "group": "F", "length_ang": 1.577, "bond_order": 0.68, "charge": -0.56, "hydrogen_bonds_accepted": 0, "angle_from_the_leaving_atom": 111}], "highest_filled_eV": -14.073, "lowest_empty_eV": 0.413}, "etchant_with_its_waters": {"molecules": "HF + H₃O⁺ + 3 H₂O", "highest_filled_eV": -12.274, "imaginary_modes_counted_as_real_per_cm": ["30i"]}}, "mechanism": "associative: the centre takes a new group, and the bond breaks afterwards", "lowest_path_found": [{"point": "saddle 1", "what": "Between the two ends of its descents, Si6–F10 forms and H16 moves from O11 to O13.", "unstable_mode_per_cm": "139i", "that_mode_mostly_changes": ["Si6–F10"], "free_energy_at_25_C_kJ_per_mol": {"ωB97M-V": 27.5, "PBE0-D3(BJ)": 36.0, "r²SCAN-D4": 26.4, "LC-ωPBE-D3(BJ)": 34.9, "ωB97M-V in C-PCM": 42.7}, "energy_without_thermal_terms_by_ωB97M-V_kJ_per_mol": -39.2, "centre": "Si6", "centre's_charge": 2.12, "centre's_neighbours": [{"atoms": "Si6–O5", "group": "O(Si), which leaves", "length_ang": 1.619, "bond_order": 0.7, "charge": -1.02, "hydrogen_bonds_accepted": 0}, {"atoms": "Si6–F7", "group": "F", "length_ang": 1.585, "bond_order": 0.66, "charge": -0.56, "hydrogen_bonds_accepted": 0, "angle_from_the_leaving_atom": 117}, {"atoms": "Si6–F8", "group": "F", "length_ang": 1.602, "bond_order": 0.63, "charge": -0.59, "hydrogen_bonds_accepted": 0, "angle_from_the_leaving_atom": 102}, {"atoms": "Si6–F9", "group": "F", "length_ang": 1.585, "bond_order": 0.66, "charge": -0.56, "hydrogen_bonds_accepted": 0, "angle_from_the_leaving_atom": 117}, {"atoms": "Si6–F10", "group": "F", "length_ang": 2.319, "bond_order": 0.16, "charge": -0.58, "hydrogen_bonds_accepted": 2, "angle_from_the_leaving_atom": 77}], "other_changing_bonds": [{"atoms": "O11–H16", "length_ang": 1.076, "bond_order": 0.56}, {"atoms": "O13–H16", "length_ang": 1.399, "bond_order": 0.27}]}, {"point": "intermediate 1", "what": "an adduct", "molecules": "Si₂OF₇⁻ + 2 H₃O⁺ + 2 H₂O", "free_energy_at_25_C_kJ_per_mol": {"ωB97M-V": 13.5, "PBE0-D3(BJ)": 23.1, "r²SCAN-D4": 17.6, "LC-ωPBE-D3(BJ)": 20.1, "ωB97M-V in C-PCM": 51.4}, "energy_without_thermal_terms_by_ωB97M-V_kJ_per_mol": -70.4, "centre": "Si6", "centre's_charge": 2.07, "centre's_neighbours": [{"atoms": "Si6–O5", "group": "O(Si), which leaves", "length_ang": 1.669, "bond_order": 0.63, "charge": -1.03, "hydrogen_bonds_accepted": 0}, {"atoms": "Si6–F7", "group": "F", "length_ang": 1.621, "bond_order": 0.62, "charge": -0.59, "hydrogen_bonds_accepted": 0, "angle_from_the_leaving_atom": 121}, {"atoms": "Si6–F8", "group": "F", "length_ang": 1.633, "bond_order": 0.59, "charge": -0.58, "hydrogen_bonds_accepted": 1, "angle_from_the_leaving_atom": 118}, {"atoms": "Si6–F9", "group": "F", "length_ang": 1.677, "bond_order": 0.54, "charge": -0.62, "hydrogen_bonds_accepted": 0, "angle_from_the_leaving_atom": 92}, {"atoms": "Si6–F10", "group": "F", "length_ang": 1.712, "bond_order": 0.49, "charge": -0.59, "hydrogen_bonds_accepted": 1, "angle_from_the_leaving_atom": 89}]}, {"point": "saddle 2", "what": "Between the two ends of its descents, Si6–O11 forms.", "unstable_mode_per_cm": "48i", "that_mode_mostly_changes": ["Si6–O11"], "free_energy_at_25_C_kJ_per_mol": {"ωB97M-V": 25.1, "PBE0-D3(BJ)": 37.2, "r²SCAN-D4": 28.7, "LC-ωPBE-D3(BJ)": 31.6, "ωB97M-V in C-PCM": 55.4}, "energy_without_thermal_terms_by_ωB97M-V_kJ_per_mol": -52.5, "centre": "Si6", "centre's_charge": 2.06, "centre's_neighbours": [{"atoms": "Si6–O5", "group": "O(Si), which leaves", "length_ang": 1.691, "bond_order": 0.6, "charge": -1.02, "hydrogen_bonds_accepted": 0}, {"atoms": "Si6–F7", "group": "F", "length_ang": 1.619, "bond_order": 0.6, "charge": -0.6, "hydrogen_bonds_accepted": 0, "angle_from_the_leaving_atom": 109}, {"atoms": "Si6–F8", "group": "F", "length_ang": 1.676, "bond_order": 0.54, "charge": -0.62, "hydrogen_bonds_accepted": 0, "angle_from_the_leaving_atom": 90}, {"atoms": "Si6–F9", "group": "F", "length_ang": 1.71, "bond_order": 0.49, "charge": -0.58, "hydrogen_bonds_accepted": 1, "angle_from_the_leaving_atom": 87}, {"atoms": "Si6–F10", "group": "F", "length_ang": 1.634, "bond_order": 0.6, "charge": -0.6, "hydrogen_bonds_accepted": 0, "angle_from_the_leaving_atom": 144}, {"atoms": "Si6–O11", "group": "OH₂", "length_ang": 2.949, "bond_order": 0.05, "charge": -0.67, "hydrogen_bonds_accepted": 1, "angle_from_the_leaving_atom": 73}]}, {"point": "intermediate 2", "what": "an adduct", "molecules": "Si₂H₂O₂F₇⁻ + 2 H₃O⁺ + H₂O", "free_energy_at_25_C_kJ_per_mol": {"ωB97M-V": 14.8, "PBE0-D3(BJ)": 32.0, "r²SCAN-D4": 21.9, "LC-ωPBE-D3(BJ)": 20.5, "ωB97M-V in C-PCM": 50.3}, "energy_without_thermal_terms_by_ωB97M-V_kJ_per_mol": -69.3, "centre": "Si6", "centre's_charge": 2.0, "centre's_neighbours": [{"atoms": "Si6–O5", "group": "O(Si), which leaves", "length_ang": 1.734, "bond_order": 0.54, "charge": -1.03, "hydrogen_bonds_accepted": 0}, {"atoms": "Si6–F7", "group": "F", "length_ang": 1.704, "bond_order": 0.49, "charge": -0.57, "hydrogen_bonds_accepted": 1, "angle_from_the_leaving_atom": 94}, {"atoms": "Si6–F8", "group": "F", "length_ang": 1.719, "bond_order": 0.47, "charge": -0.58, "hydrogen_bonds_accepted": 1, "angle_from_the_leaving_atom": 88}, {"atoms": "Si6–F9", "group": "F", "length_ang": 1.664, "bond_order": 0.55, "charge": -0.63, "hydrogen_bonds_accepted": 0, "angle_from_the_leaving_atom": 172}, {"atoms": "Si6–F10", "group": "F", "length_ang": 1.676, "bond_order": 0.53, "charge": -0.63, "hydrogen_bonds_accepted": 0, "angle_from_the_leaving_atom": 91}, {"atoms": "Si6–O11", "group": "OH₂", "length_ang": 1.924, "bond_order": 0.37, "charge": -0.66, "hydrogen_bonds_accepted": 0, "angle_from_the_leaving_atom": 87}], "imaginary_modes_counted_as_real_per_cm": ["4i"]}, {"point": "saddle 3", "what": "Between the two ends of its descents, H15 moves from O12 to O5.", "unstable_mode_per_cm": "500i", "that_mode_mostly_changes": ["O12–H15", "O5–H15"], "free_energy_at_25_C_kJ_per_mol": {"ωB97M-V": 30.0, "PBE0-D3(BJ)": 46.1, "r²SCAN-D4": 32.3, "LC-ωPBE-D3(BJ)": 36.9, "ωB97M-V in C-PCM": 68.6}, "energy_without_thermal_terms_by_ωB97M-V_kJ_per_mol": -52.0, "centre": "Si6", "centre's_charge": 2.01, "centre's_neighbours": [{"atoms": "Si6–O5", "group": "OH(Si), which leaves", "length_ang": 1.9, "bond_order": 0.39, "charge": -0.92, "hydrogen_bonds_accepted": 0}, {"atoms": "Si6–F7", "group": "F", "length_ang": 1.65, "bond_order": 0.56, "charge": -0.62, "hydrogen_bonds_accepted": 0, "angle_from_the_leaving_atom": 175}, {"atoms": "Si6–F8", "group": "F", "length_ang": 1.681, "bond_order": 0.51, "charge": -0.61, "hydrogen_bonds_accepted": 0, "angle_from_the_leaving_atom": 84}, {"atoms": "Si6–F9", "group": "F", "length_ang": 1.653, "bond_order": 0.56, "charge": -0.62, "hydrogen_bonds_accepted": 0, "angle_from_the_leaving_atom": 89}, {"atoms": "Si6–F10", "group": "F", "length_ang": 1.685, "bond_order": 0.5, "charge": -0.59, "hydrogen_bonds_accepted": 1, "angle_from_the_leaving_atom": 88}, {"atoms": "Si6–O14", "group": "OH₂", "length_ang": 1.889, "bond_order": 0.4, "charge": -0.68, "hydrogen_bonds_accepted": 0, "angle_from_the_leaving_atom": 87}], "other_changing_bonds": [{"atoms": "O5–H15", "length_ang": 1.207, "bond_order": 0.41}, {"atoms": "O12–H15", "length_ang": 1.218, "bond_order": 0.41}]}, {"point": "intermediate 3", "what": "an adduct", "molecules": "Si₂H₃O₂F₇ + H₃O⁺ + 2 H₂O", "free_energy_at_25_C_kJ_per_mol": {"ωB97M-V": 21.5, "PBE0-D3(BJ)": 38.8, "r²SCAN-D4": 27.0, "LC-ωPBE-D3(BJ)": 29.6, "ωB97M-V in C-PCM": 45.1}, "energy_without_thermal_terms_by_ωB97M-V_kJ_per_mol": -60.5, "centre": "Si6", "centre's_charge": 2.02, "centre's_neighbours": [{"atoms": "Si6–O5", "group": "OH(Si), which leaves", "length_ang": 2.006, "bond_order": 0.3, "charge": -0.86, "hydrogen_bonds_accepted": 0}, {"atoms": "Si6–F7", "group": "F", "length_ang": 1.671, "bond_order": 0.52, "charge": -0.61, "hydrogen_bonds_accepted": 0, "angle_from_the_leaving_atom": 82}, {"atoms": "Si6–F8", "group": "F", "length_ang": 1.65, "bond_order": 0.55, "charge": -0.62, "hydrogen_bonds_accepted": 0, "angle_from_the_leaving_atom": 85}, {"atoms": "Si6–F9", "group": "F", "length_ang": 1.653, "bond_order": 0.56, "charge": -0.62, "hydrogen_bonds_accepted": 0, "angle_from_the_leaving_atom": 88}, {"atoms": "Si6–F10", "group": "F", "length_ang": 1.645, "bond_order": 0.57, "charge": -0.62, "hydrogen_bonds_accepted": 0, "angle_from_the_leaving_atom": 176}, {"atoms": "Si6–O13", "group": "OH₂", "length_ang": 1.864, "bond_order": 0.41, "charge": -0.68, "hydrogen_bonds_accepted": 0, "angle_from_the_leaving_atom": 84}]}, {"point": "saddle 4", "what": "Between the two ends of its descents, Si6–O5 breaks.", "unstable_mode_per_cm": "40i", "that_mode_mostly_changes": ["O5–Si6"], "free_energy_at_25_C_kJ_per_mol": {"ωB97M-V": 25.0, "PBE0-D3(BJ)": 35.7, "r²SCAN-D4": 29.8, "LC-ωPBE-D3(BJ)": 32.0, "ωB97M-V in C-PCM": 45.9}, "energy_without_thermal_terms_by_ωB97M-V_kJ_per_mol": -46.5, "centre": "Si6", "centre's_charge": 2.1, "centre's_neighbours": [{"atoms": "Si6–O5", "group": "OH(Si), which leaves", "length_ang": 3.274, "bond_order": 0, "charge": -0.91, "hydrogen_bonds_accepted": 0}, {"atoms": "Si6–F7", "group": "F", "length_ang": 1.614, "bond_order": 0.62, "charge": -0.59, "hydrogen_bonds_accepted": 0, "angle_from_the_leaving_atom": 66}, {"atoms": "Si6–F8", "group": "F", "length_ang": 1.609, "bond_order": 0.62, "charge": -0.59, "hydrogen_bonds_accepted": 0, "angle_from_the_leaving_atom": 179}, {"atoms": "Si6–F9", "group": "F", "length_ang": 1.646, "bond_order": 0.58, "charge": -0.61, "hydrogen_bonds_accepted": 0, "angle_from_the_leaving_atom": 84}, {"atoms": "Si6–F10", "group": "F", "length_ang": 1.617, "bond_order": 0.61, "charge": -0.58, "hydrogen_bonds_accepted": 0, "angle_from_the_leaving_atom": 64}, {"atoms": "Si6–O13", "group": "OH₂", "length_ang": 1.875, "bond_order": 0.42, "charge": -0.69, "hydrogen_bonds_accepted": 0, "angle_from_the_leaving_atom": 92}], "other_imaginary_modes_counted_as_real_per_cm": ["6i"]}, {"point": "the products' complex", "molecules": "SiH₂OF₄ + SiHOF₃ + H₃O⁺ + 2 H₂O", "free_energy_at_25_C_kJ_per_mol": {"ωB97M-V": 23.6, "PBE0-D3(BJ)": 30.4, "r²SCAN-D4": 25.3, "LC-ωPBE-D3(BJ)": 27.9, "ωB97M-V in C-PCM": 46.3}, "energy_without_thermal_terms_by_ωB97M-V_kJ_per_mol": -50.3, "centre": "Si6", "centre's_charge": 2.1, "centre's_neighbours": [{"atoms": "Si6–O5", "group": "OH(Si), which leaves", "length_ang": 3.744, "bond_order": 0, "charge": -0.88, "hydrogen_bonds_accepted": 1}, {"atoms": "Si6–F7", "group": "F", "length_ang": 1.661, "bond_order": 0.55, "charge": -0.63, "hydrogen_bonds_accepted": 0}, {"atoms": "Si6–F8", "group": "F", "length_ang": 1.621, "bond_order": 0.62, "charge": -0.59, "hydrogen_bonds_accepted": 0}, {"atoms": "Si6–F9", "group": "F", "length_ang": 1.672, "bond_order": 0.53, "charge": -0.62, "hydrogen_bonds_accepted": 0}, {"atoms": "Si6–F10", "group": "F", "length_ang": 1.62, "bond_order": 0.62, "charge": -0.59, "hydrogen_bonds_accepted": 0}, {"atoms": "Si6–O13", "group": "OH₂", "length_ang": 1.73, "bond_order": 0.55, "charge": -0.7, "hydrogen_bonds_accepted": 0}]}], "barrier": {"at_25_C_kJ_per_mol": {"ωB97M-V": 30.0, "PBE0-D3(BJ)": 46.1, "r²SCAN-D4": 32.3, "LC-ωPBE-D3(BJ)": 36.9, "ωB97M-V in C-PCM": 68.6}, "range_over_the_methods_kJ_per_mol": 38.6, "that_range_as_percent_of_ωB97M-V's_barrier": 129, "by_ωB97M-V_it_runs": "from the separate reactants to saddle 3", "its_parts_by_ωB97M-V_kJ_per_mol": {"energy_in_a_vacuum": 141.5, "the_continuum": -193.6, "zero_point_energy": 17.0, "thermal_enthalpy": -4.1, "minus_T_times_entropy": 69.1}, "the_same_rise_by_the_structures'_B3LYP-D4_kJ_per_mol": 36.6}, "rates": [{"celsius": 25, "barrier_by_ωB97M-V_kJ_per_mol": 30.0, "log10_of_the_rate_per_second_with_1_mol_per_L_of_etchant_with_its_parts_together": {"ωB97M-V": 7.5, "PBE0-D3(BJ)": 4.7, "r²SCAN-D4": 7.1, "LC-ωPBE-D3(BJ)": 6.3, "ωB97M-V in C-PCM": 0.8}}, {"celsius": 80, "barrier_by_ωB97M-V_kJ_per_mol": 42.4, "log10_of_the_rate_per_second_with_1_mol_per_L_of_etchant_with_its_parts_together": {"ωB97M-V": 6.6, "PBE0-D3(BJ)": 4.2, "r²SCAN-D4": 6.3, "LC-ωPBE-D3(BJ)": 5.6, "ωB97M-V in C-PCM": 0.9}}], "no_reactants'_complex": "By ωB97M-V at 25 °C, the lowest that was found lies above both the separate reactants and a saddle or held point that leads on from it, so it's left out, and the path starts from the separate reactants.", "another_path": {"mechanism": "associative: the centre takes a new group, and the bond breaks afterwards", "points": ["saddle 1", "intermediate 1", {"point": "saddle 5", "what": "Between the two ends of its descents, Si6–O5 breaks and H17 moves from O11 to O5.", "unstable_mode_per_cm": "96i", "that_mode_mostly_changes": ["O5–Si6", "O5–H17", "O11–H17"], "free_energy_at_25_C_kJ_per_mol": {"ωB97M-V": 47.1, "PBE0-D3(BJ)": 51.3, "r²SCAN-D4": 41.0, "LC-ωPBE-D3(BJ)": 54.0, "ωB97M-V in C-PCM": 63.7}, "energy_without_thermal_terms_by_ωB97M-V_kJ_per_mol": -18.1, "centre": "Si6", "centre's_charge": 2.17, "centre's_neighbours": [{"atoms": "Si6–O5", "group": "O(Si), which leaves", "length_ang": 2.605, "bond_order": 0.11, "charge": -1.0, "hydrogen_bonds_accepted": 2}, {"atoms": "Si6–F7", "group": "F", "length_ang": 1.589, "bond_order": 0.66, "charge": -0.57, "hydrogen_bonds_accepted": 0, "angle_from_the_leaving_atom": 180}, {"atoms": "Si6–F8", "group": "F", "length_ang": 1.578, "bond_order": 0.67, "charge": -0.55, "hydrogen_bonds_accepted": 0, "angle_from_the_leaving_atom": 76}, {"atoms": "Si6–F9", "group": "F", "length_ang": 1.575, "bond_order": 0.68, "charge": -0.56, "hydrogen_bonds_accepted": 0, "angle_from_the_leaving_atom": 76}, {"atoms": "Si6–F10", "group": "F", "length_ang": 1.573, "bond_order": 0.67, "charge": -0.55, "hydrogen_bonds_accepted": 0, "angle_from_the_leaving_atom": 76}], "other_changing_bonds": [{"atoms": "O5–H17", "length_ang": 1.313, "bond_order": 0.32}, {"atoms": "O11–H17", "length_ang": 1.119, "bond_order": 0.51}]}, "the products' complex"], "barrier_at_25_C_kJ_per_mol": {"ωB97M-V": 47.1, "PBE0-D3(BJ)": 51.3, "r²SCAN-D4": 41.0, "LC-ωPBE-D3(BJ)": 54.0, "ωB97M-V in C-PCM": 63.7}}, "net_reaction": {"about": "That bond's reaction with the neutral reagent, between separate molecules in the continuum with no explicit water, each at 1 mol/L but for water, which is pure. Against eight measured equilibria, ωB97M-V's net reactions are 28 kJ/mol (109%) too favourable for the four in which HF replaces a borate's OH, and 6 (47%) off on average for the rest. Against the NBS tables (Wagman et al., J. Phys. Chem. Ref. Data 11, Suppl. 2, 1982), ωB97M-V in SMD hydrates a lone HF 14 kJ/mol (43%) too weakly, and a water 4 kJ/mol (16%) too strongly, which by itself makes the side with HF too high.", "smiles": "F + F[Si](F)(F)O[Si](F)(F)F >> F[Si](F)(F)F + O[Si](F)(F)F", "free_energy_at_25_C_kJ_per_mol": {"ωB97M-V": -27.0, "PBE0-D3(BJ)": -25.4, "r²SCAN-D4": -29.6, "LC-ωPBE-D3(BJ)": -23.5, "CCSD(T)": -25.7, "ωB97M-V in C-PCM": -23.8}, "energy_without_thermal_terms_by_ωB97M-V_kJ_per_mol": -19.3}, "other_saddles_or_held_points": {"about": "These are the structures' own B3LYP-D4 energies, with no thermal terms, above the separate reactants. None is on the paths above.", "list": [{"between": ["the products' complex", "intermediate 2"], "is_a_saddle": true, "energy_kJ_per_mol": -25.7, "changing_bonds_ang": ["O–Si 2.27", "O–H 1.18", "O–H 1.24"]}]}, "starts_in_the_search": 9325, "series": ["SiF₃ bound to another Si through O, in which what changes is the group that leaves", "SiF₃–OSiF₃ with each etchant"], "structures_ang": {"the separate cluster": ["F -2.474 0.191 0.785", "Si -1.164 -0.685 0.840", "F -0.711 -0.803 2.345", "F -1.514 -2.130 0.315", "O -0.014 -0.032 -0.045", "Si 1.161 0.679 -0.849", "F 1.416 -0.051 -2.223", "F 2.501 0.647 -0.019", "F 0.798 2.184 -1.148"], "saddle 1": ["F -2.298 -0.072 -2.278", "Si -2.822 1.071 -1.321", "F -4.167 1.597 -1.975", "F -1.826 2.297 -1.359", "O -3.197 0.564 0.154", "Si -2.525 -0.127 1.455", "F -2.034 -1.627 1.308", "F -3.790 -0.304 2.421", "F -1.577 0.776 2.347", "F -0.718 0.141 0.026", "O 0.978 1.914 0.474", "O 0.365 -1.807 -0.993", "O 3.162 0.772 0.702", "O 2.780 -1.835 -0.136", "H -0.103 -0.978 -0.575", "H 1.930 1.423 0.575", "H 1.018 2.516 -0.290", "H 0.265 1.207 0.281", "H 0.363 -1.705 -1.963", "H 1.344 -1.838 -0.674", "H 3.462 0.770 1.626", "H 3.070 -0.178 0.444", "H 2.896 -2.491 0.574", "H 3.423 -2.084 -0.823"], "intermediate 1": ["F -3.283 0.473 2.373", "Si -2.177 0.733 1.266", "F -1.619 2.195 1.514", "F -2.937 0.760 -0.124", "O -1.063 -0.396 1.249", "Si 0.110 -0.998 2.272", "F -0.217 -2.178 3.334", "F 1.630 -0.424 2.117", "F -0.228 0.165 3.433", "F 0.480 -2.201 1.112", "O 2.264 0.687 -0.434", "O 0.004 1.672 -1.150", "O 1.227 -1.559 -1.279", "O -0.820 -0.401 -2.433", "H 0.911 -1.911 -0.396", "H 2.340 0.549 0.530", "H 0.943 1.387 -0.852", "H 3.102 1.077 -0.735", "H 0.068 2.489 -1.678", "H -0.373 0.920 -1.734", "H 1.762 -0.731 -1.047", "H 0.410 -1.223 -1.775", "H -1.703 -0.702 -2.157", "H -0.831 -0.381 -3.406"], "saddle 2": ["F -2.352 -0.848 -1.055", "Si -1.061 -0.512 -1.923", "F -0.318 -1.895 -2.146", "F -1.597 -0.047 -3.341", "O -0.198 0.580 -1.173", "Si 1.238 1.428 -1.453", "F 0.874 2.831 -2.173", "F 1.469 0.557 -2.866", "F 1.074 2.054 0.131", "F 2.851 1.408 -1.196", "O 1.981 -1.056 -0.049", "O 0.275 -2.098 1.448", "O -0.951 1.929 1.674", "O -1.759 -0.488 1.818", "H -2.418 -0.674 1.124", "H -0.499 -1.462 1.607", "H 2.800 -0.820 0.418", "H 2.252 -1.686 -0.738", "H -2.206 -0.664 2.665", "H 0.671 -2.315 2.312", "H -1.664 2.496 1.322", "H -0.174 1.969 1.033", "H -1.300 0.958 1.723", "H 1.012 -1.647 0.837"], "intermediate 2": ["F 0.157 3.279 -1.433", "Si 0.568 2.083 -0.467", "F 2.102 1.793 -0.773", "F 0.528 2.681 1.006", "O -0.291 0.783 -0.659", "Si -1.887 0.212 -0.296", "F -1.591 0.077 1.376", "F -1.307 -1.387 -0.547", "F -3.429 -0.400 -0.167", "F -2.452 1.782 -0.142", "O -2.227 0.274 -2.189", "O 1.103 -2.015 -0.972", "O 2.422 -1.043 1.015", "O 0.555 -0.389 2.663", "H -0.300 -0.235 2.148", "H 1.307 -0.644 2.011", "H -1.730 0.920 -2.721", "H -3.161 0.335 -2.456", "H 0.139 -1.734 -0.825", "H 1.671 -1.618 -0.216", "H 3.020 -1.705 1.405", "H 2.987 -0.286 0.776", "H 0.414 -1.134 3.279", "H 1.405 -1.631 -1.817"], "saddle 3": ["F -2.525 1.212 2.323", "Si -1.278 0.317 1.943", "F -0.066 0.715 2.875", "F -1.679 -1.165 2.349", "O -0.909 0.284 0.368", "Si -0.306 1.830 -0.559", "F 0.333 3.173 -1.273", "F -0.583 2.614 0.902", "F -1.843 2.074 -1.116", "F 0.085 0.816 -1.846", "O 1.087 -1.591 -1.762", "O -1.552 -1.650 -0.944", "O 2.195 -1.102 0.475", "O 1.419 1.424 0.096", "H -1.248 -0.675 -0.281", "H 0.225 -2.034 -1.575", "H 0.822 -0.652 -1.969", "H 1.581 -1.518 -0.857", "H -2.194 -1.406 -1.638", "H -1.979 -2.336 -0.397", "H 1.807 -1.556 1.244", "H 3.156 -1.240 0.537", "H 1.740 1.981 0.826", "H 1.712 0.485 0.280"], "intermediate 3": ["F 2.964 -0.259 1.612", "Si 1.588 -0.263 2.384", "F 1.365 -1.740 2.909", "F 1.718 0.662 3.654", "O 0.321 0.114 1.447", "Si 0.106 1.893 0.544", "F 1.582 2.179 1.274", "F -1.213 1.205 -0.171", "F -0.743 2.386 1.874", "F 0.038 3.332 -0.251", "O -1.064 -2.079 -1.666", "O -1.473 -1.578 0.854", "O 1.100 1.109 -0.824", "O -0.200 0.023 -2.845", "H -0.417 -0.585 1.238", "H 0.349 -0.192 -3.620", "H -1.250 -1.874 -0.685", "H -1.897 -2.375 -2.079", "H -1.416 -2.392 1.385", "H -2.360 -1.212 1.023", "H 0.629 0.755 -1.636", "H 1.935 1.531 -1.087", "H -0.743 -1.228 -2.153", "H -0.918 0.589 -3.180"], "saddle 4": ["F -2.060 1.569 2.591", "Si -1.801 0.207 1.827", "F -2.717 -0.886 2.527", "F -2.418 0.372 0.367", "O -0.258 -0.139 1.863", "Si 1.492 2.192 0.375", "F 2.372 0.923 0.844", "F 2.370 3.340 -0.334", "F 1.524 2.878 1.871", "F -0.113 2.344 0.266", "O -0.484 -2.297 -1.468", "O 0.894 -2.214 0.690", "O 1.336 1.351 -1.293", "O -0.880 0.169 -2.035", "H 0.171 -0.937 1.442", "H -1.118 0.351 -2.960", "H 0.072 -2.301 -0.602", "H -1.336 -2.736 -1.284", "H 0.861 -3.035 1.211", "H 1.837 -2.048 0.516", "H 2.081 0.819 -1.623", "H 0.474 0.903 -1.576", "H -0.677 -1.319 -1.724", "H -1.622 0.494 -1.492"], "the products' complex": ["F -2.750 -1.758 -1.897", "Si -1.441 -1.094 -2.489", "F -1.906 -0.191 -3.708", "F -0.553 -2.254 -3.097", "O -0.651 -0.221 -1.409", "Si 0.074 -2.723 1.281", "F 0.775 -2.350 2.740", "F 1.234 -3.803 0.940", "F -0.604 -2.913 -0.236", "F -1.265 -3.285 1.999", "O 1.327 2.824 0.504", "O -0.247 2.343 -1.479", "O 0.235 -1.050 0.871", "O 1.139 0.925 2.248", "H 0.161 2.629 -2.315", "H -0.517 0.781 -1.481", "H 1.092 3.678 0.913", "H 1.234 2.089 1.211", "H 0.681 2.648 -0.275", "H -1.083 2.840 -1.415", "H 0.610 -0.314 1.470", "H -0.095 -0.698 -0.018", "H 0.544 1.150 2.986", "H 2.005 0.747 2.656"], "saddle 5": ["F 1.507 -2.548 -2.645", "Si 1.158 -2.510 -1.089", "F 2.518 -2.876 -0.342", "F 0.198 -3.763 -0.854", "O 0.537 -1.146 -0.604", "Si 1.589 1.031 -1.572", "F 2.231 2.359 -2.163", "F 2.783 -0.001 -1.579", "F 0.429 0.690 -2.582", "F 1.106 1.449 -0.134", "O -1.834 -0.606 -0.626", "O 0.674 -0.543 2.056", "O -2.004 1.884 0.230", "O -0.805 1.367 2.498", "H 0.654 -0.773 1.091", "H -2.303 -1.162 0.021", "H -0.749 -0.879 -0.614", "H -1.933 0.350 -0.323", "H -0.147 0.513 2.302", "H 0.367 -1.335 2.526", "H -1.540 2.519 -0.343", "H -2.911 2.222 0.318", "H -0.262 2.121 2.791", "H -1.263 1.634 1.636"]}, "run_times": ["search by a learned potential (OrbMol-v2) plus a model of solvation (24 atoms): 615 s on 32 vCPUs (Intel Xeon).", "convergence of saddles, with the descents to their ends, by B3LYP-D4 in C-PCM water, in PySCF, 6 runs (24 atoms): 661 to 924 s each on 8 vCPUs (AMD EPYC).", "relaxation of the lowest candidates by B3LYP-D4 in C-PCM water, in PySCF, 6 runs (24 atoms): 470 to 648 s each on 8 vCPUs (AMD EPYC, Intel Xeon).", "vibrations by B3LYP-D4 in C-PCM water, in PySCF, 11 runs (24 atoms): 790 to 2,441 s each on 16 vCPUs (AMD EPYC, Intel Xeon).", "def2-TZVPD single points in PySCF, in four functionals in SMD water, and in ωB97M-V also in C-PCM and a vacuum, 12 runs (24 atoms): 435 to 711 s each on 8 vCPUs (AMD EPYC, Intel Xeon).", "search by a learned potential (OrbMol-v2) plus a model of solvation, 4 runs (2 to 9 atoms): 11 to 93 s each on 4 vCPUs (AMD EPYC, Intel Xeon).", "relaxation of the lowest candidates by B3LYP-D4 in C-PCM water, in PySCF, 9 runs (2 to 15 atoms): 12 to 391 s each on 4 vCPUs (AMD EPYC, Intel Xeon).", "vibrations by B3LYP-D4 in C-PCM water, in PySCF, 5 runs (2 to 15 atoms): 7 to 311 s each on 4 vCPUs (AMD EPYC).", "search by a learned potential (OrbMol-v2) plus a model of solvation, 2 runs (15 atoms): 225 to 392 s each on 16 vCPUs (AMD EPYC, Intel Xeon).", "def2-TZVPD single points in PySCF, in four functionals in SMD water, and in ωB97M-V also in C-PCM and a vacuum, 5 runs (2 to 15 atoms): 11 to 170 s each on 4 vCPUs (AMD EPYC, Intel Xeon)."]}